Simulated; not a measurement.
{"formula": "Ti5AgAl4", "space_group": "P4/mmm", "property": "orbital make-up of the electronic states", "method": {"name": "r²SCAN, with Löwdin's projections of the states", "program": "our DFT code", "known_error": "In our tests on 61 crystals, our DFT code and VASP agreed within 0.05 eV on a centre and 1 point on a share nine times in ten, but another choice of orbitals often changes a share by 10 to 60% of itself, and typically moves a centre by 0.1 eV, or by 0.3 for an early metal's d and 0.7 for a metal's p."}, "notes": ["Our DFT code projects the states on free atoms' orbitals, made orthogonal by Löwdin's method, and our own script averages over energy, so counts and shares are approximate.", "A shell's centre is the mean energy of the middle 80% of its filled states, over all its element's atoms, and its marks are the means around their 10% and 90% points. Its count includes its share of the bonds, so a formally empty shell has one too.", "Energies are from the Fermi level, and states are counted down to −12 eV, or −17 for Ti 3d and Al 3p. A shell may have gaps between its marks, so its centre is a mean and needn't be a level. Weight in a distant band can pull a mark far out, and the centre too.", "Densities of states are of both spins, and are converged to about 5%, except beside narrow peaks and in dips. Those at the Fermi level are averaged over about 0.1 eV, so beside a steep edge they take in its tail.", "The rest of the states lies in shells that aren't named, such as most elements' outer s, or in no orbital, as between the atoms. Most metals' empty p shells aren't projected on, so their neighbours' counts and shares take in part of that weight.", "The remaining notes are on the crystal's structure and ground state.", "r²SCAN can give a metal moments that are too large, or that the real one lacks, and can choose the wrong order."], "caution": "The crystal's structure or ground state is in some doubt; see the notes after the results.", "structure": {"cell": {"a": 2.819, "c": 20.457}, "sites": [["Ti", "1a", 0, 0, 0], ["Ti", "2g", 0, 0, 0.1989], ["Ti", "2g", 0, 0, 0.3957], ["Ag", "1d", 0.5, 0.5, 0.5], ["Al", "2h", 0.5, 0.5, 0.0997], ["Al", "2h", 0.5, 0.5, 0.2979]], "relaxed_in": "r²SCAN", "starting_structure": "a calculated one from the Alexandria database"}, "values": {"filled_shells": {"Ti 3d": {"electrons_per_atom": 3.0, "centre_eV": -1.43, "lower_mark_eV": -4.0, "upper_mark_eV": -0.3}, "Ag 4d": {"electrons_per_atom": 9.7, "centre_eV": -5.27, "lower_mark_eV": -6.2, "upper_mark_eV": -4.0}, "Al 3p": {"electrons_per_atom": 2.4, "centre_eV": -3.04, "lower_mark_eV": -6.6, "upper_mark_eV": -1.0}}, "states_at_the_fermi_level_per_eV_per_atom": 0.62, "mean_states_per_eV_per_atom_in_ranges_from_the_fermi_level": {"−1.5 to 0 eV": 0.74, "−0.3 to 0 eV": 0.67, "0 to 0.3 eV": 0.68, "0 to 1.5 eV": 0.77}, "shares_at_the_fermi_level_percent": {"Ti 3d": 80, "Al 3p": 9, "Ag 4d": 1, "the rest": 10}, "states_at_the_fermi_level_per_eV_per_atom_of_its_element": {"Ti 3d": 0.99, "Ag 4d": 0.072, "Al 3p": 0.13}}, "ground_state": {"method": "r²SCAN", "program": "our DFT code", "energy_above_hull_meV_per_atom": 18, "magnetic_order": "antiferromagnetic"}, "notes_on_the_results": {"notes": ["Within 1.5 eV of the Fermi level the density of states, per eV and atom and averaged over about 0.1 eV, is highest (1.02) at the upper end of that range. Within 1.5 eV of the Fermi level it is lowest (0.57) at −1.25 eV.", "The remaining notes are on the crystal's structure and ground state.", "In its magnetic order, a distortion shifts atoms by up to 0.02 Å, which is averaged out in the structure that is given."]}, "run_times": {"this_property": ["Our DFT code, r²SCAN single point with density of states (40 atoms, 156 k-points, 552-point k-mesh for the density of states, spin-polarised): 4.9 min on 16 vCPUs (AMD EPYC)."]}}